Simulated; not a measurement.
{"formula": "RbCu2H3", "space_group": "Cmcm", "property": "band gap", "method": {"name": "HSE06, without phonons or spin–orbit coupling, but for the values that name the coupling", "program": "dft", "known_error": "In our tests on 80 compounds of Cu or Ag, HSE06 missed the measured gap by 0.35 eV on average, and was usually too narrow."}, "notes": ["HSE06's band edges were sought on its k-mesh, at points where the ground state's bands lie at or near their edges, and where its own levels pointed to a narrower gap. So a place that symmetry doesn't fix is usually taken from those bands, and is only rough.", "Coordinates of k are in the reciprocal axes of the conventional cell."], "structure": {"cell": {"a": 7.88, "b": 10.208, "c": 4.689}, "sites": [["Rb", "4c", 0, 0.1871, 0.25], ["Cu", "8e", 0.3441, 0, 0], ["H", "4c", 0, 0.5717, 0.25], ["H", "8g", 0.2342, 0.9207, 0.25]], "relaxed_in": "r²SCAN", "starting_structure": "a calculated one, made by putting other elements into a structure from the Materials Project or the Crystallography Open Database and relaxing it with the learned potential PET-OMat"}, "values": {"band_gap_eV": 2.72, "gap_type": "indirect", "valence_top_at": "near k = (0.47, 0.46, 0.48)", "conduction_bottom_at": "zone-boundary point k = (0, 1, 0.5)", "least_direct_gap_eV": 2.85, "least_direct_gap_at": "zone-boundary point k = (0, 1, 0.5)", "band_gap_with_spin_orbit_eV": 2.72}, "ground_state": {"method": "r²SCAN", "program": "dft", "energy_above_hull_meV_per_atom": 37, "band_gap_eV": 1.92, "magnetic_order": "none"}, "notes_on_the_results": {"notes": ["Spin–orbit coupling doesn't change the gap in r²SCAN on this structure, and so is taken not to change HSE06's."]}, "run_times": {"this_property": ["HSE06 single point with band energies (12 atoms, 54 k-points, bands at 8 k-points): 12 s on 16 vCPUs (AMD EPYC).", "r²SCAN+SOC single point with band energies (12 atoms, 54 k-points, with a search for the band edges over many further k-points): 8 s on 16 vCPUs (AMD EPYC).", "Together these used 5.3 vCPU-minutes.", "Of these, the runs added for a study of the band edges with spin–orbit coupling (methods run: r²SCAN+SOC) used 2.1 vCPU-minutes.", "A calculation may also rest on runs that weren't added for it."]}}